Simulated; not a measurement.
{"formula": "Be2TeSe", "space_group": "I-42d", "property": "infrared spectrum", "method": {"name": "r²SCAN, from the harmonic vibrations at Γ and the Born charges", "program": "dft", "known_error": "In our tests of r²SCAN on 200 measured infrared and Raman lines of 41 crystals, half of the frequencies were within 1.6% and nine in ten within 7%, soft ones worst, but no intensity was compared with a measurement."}, "notes": ["By symmetry, the optical modes are A1 + 3B1, seen in Raman spectra alone; 3B2 + 6E, seen in both Raman and infrared spectra; and 2A2, seen in neither.", "Only a few kinds of bond are examined in naming a mode's motion, so it may also stretch others.", "The lines are at their harmonic, transverse frequencies. Stability away from Γ wasn't calculated. Intensities are areas, averaged over directions and for a mole of the formula as it's written. A relative one has the largest as 100, and is null where symmetry forbids the line. Brackets give the direction of the field that is absorbed. Only the main shares of the kinetic energy are given.", "The values leave out spin–orbit coupling.", "The remaining notes are on the crystal's structure and ground state.", "The gap in r²SCAN is typically 20 to 30% too narrow, by our tests.", "With spin–orbit coupling a gap in r²SCAN is usually too narrow, so it needn't be nearer the real one than the gap without."], "values": {"infrared_active_lines": 9, "strongest_line_cm-1": 472, "its_intensity_km_per_mol": 1163, "total_intensity_km_per_mol": 1732, "highest_polar_longitudinal_frequency_cm-1": 531, "lines": [{"frequency_cm-1": 117, "symmetry": "E (⊥ c)", "relative_intensity": 0, "raman_active": true, "kinetic_energy": "Te 80%, Se 15%"}, {"frequency_cm-1": 136, "symmetry": "B1", "relative_intensity": null, "raman_active": true, "kinetic_energy": "Te 81%, Se 16%"}, {"frequency_cm-1": 142, "symmetry": "B2 (∥ c)", "relative_intensity": 0, "raman_active": true, "kinetic_energy": "Se 57%, Te 39%"}, {"frequency_cm-1": 156, "symmetry": "E (⊥ c)", "relative_intensity": 0, "raman_active": true, "kinetic_energy": "Se 60%, Te 32%"}, {"frequency_cm-1": 173, "symmetry": "E (⊥ c)", "relative_intensity": 0, "raman_active": true, "kinetic_energy": "Se 76%, Te 23%"}, {"frequency_cm-1": 196, "symmetry": "B1", "relative_intensity": null, "raman_active": true, "kinetic_energy": "Se 82%, Te 17%"}, {"frequency_cm-1": 423, "symmetry": "E (⊥ c)", "relative_intensity": 0, "raman_active": true, "kinetic_energy": "Be 92%", "motion": "stretches Be–Se"}, {"frequency_cm-1": 425, "symmetry": "E (⊥ c)", "relative_intensity": 0, "raman_active": true, "kinetic_energy": "Be 95%"}, {"frequency_cm-1": 455, "symmetry": "B2 (∥ c)", "relative_intensity": 8, "raman_active": true, "kinetic_energy": "Be 95%", "motion": "stretches Be–Se"}, {"frequency_cm-1": 461, "symmetry": "B1", "relative_intensity": null, "raman_active": true, "kinetic_energy": "Be 97%", "motion": "stretches Be–Se"}, {"frequency_cm-1": 472, "symmetry": "E (⊥ c)", "relative_intensity": 100, "raman_active": true, "kinetic_energy": "Be 91%", "motion": "stretches Be–Se"}, {"frequency_cm-1": 473, "symmetry": "B2 (∥ c)", "relative_intensity": 40, "raman_active": true, "kinetic_energy": "Be 93%"}, {"frequency_cm-1": 493, "symmetry": "A1", "relative_intensity": null, "raman_active": true, "kinetic_energy": "Be 100%", "motion": "stretches Be–Se"}, {"frequency_cm-1": 495, "symmetry": "A2", "relative_intensity": null, "raman_active": false, "kinetic_energy": "Be 100%", "motion": "stretches Be–Se"}, {"frequency_cm-1": 569, "symmetry": "A2", "relative_intensity": null, "raman_active": false, "kinetic_energy": "Be 100%", "motion": "stretches Be–Se"}]}, "structure": {"cell": {"a": 5.412, "c": 10.811}, "sites": [["Be", "8d", 0.2779, 0.25, 0.125], ["Te", "4a", 0, 0, 0], ["Se", "4b", 0, 0, 0.5]], "relaxed_in": "r²SCAN", "starting_structure": "a calculated one from the Alexandria database"}, "ground_state": {"method": "r²SCAN", "program": "dft", "energy_above_hull_meV_per_atom": 28, "magnetic_order": "none"}, "notes_on_the_results": {"notes": ["The Born charges, as means over directions and each element's atoms, are 1.56 for Be, −1.31 for Te and −1.80 for Se."]}, "run_times": {"this_property": ["r²SCAN DFPT Γ-point phonons, permittivity and Born charges with their ground state (8 atoms, 5×5×5 k-mesh, further k-points of its own for the field's response): 16 s on 16 vCPUs (AMD EPYC)."]}}